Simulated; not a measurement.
{"formula": "NiTiO3", "space_group": "R-3", "property": "barrier to an ion's migration", "of": {"ion": "O", "charge": -2, "mechanism": "vacancy", "path": "the easiest"}, "method": {"name": "HSE06 in a supercell, on paths from nudged elastic bands in the learned potential PET-OMat", "program": "The DFT code, with UPET 0.3.1 and ASE 3.30 for the paths", "known_error": "In our tests on 21 barriers of charged defects in insulators, nearly all of them vacancies, HSE06 missed the measured one by 0.16 eV on average and was too low in 17, where r²SCAN missed by 0.13 eV; none of those tests was on a magnet."}, "notes": ["The barrier is the least energy, above the lowest form of one isolated vacancy, at which the hops that were found join into an endless path. The energy to make the vacancy, its binding to other defects, and zero-point motion are left out.", "The potential's own figures come from structures that the learned potential PET-OMat relaxed and DFT didn't. The potential was trained on PBE, and has no notion of charge.", "HSE06 samples the supercell's whole zone with one special k-point.", "The search follows a limited number of forms and hops, and can miss a lower path.", "Fixed settings of the search for hops, unless a run says otherwise: BFGS relaxes the defect's forms to 0.015 eV/Å or for 150 steps, whichever comes first. Each hop is first relaxed halfway along, in up to 5 of the roomiest ways past the atoms in between. Only hops that may bear on a barrier, and a few more, get a band, by one of those ways. Another way gets one only if its middle lies below that band's top, so a lower way can be missed. A band starts with 5 to 9 images between its ends, and has springs of 1 eV/Å² and the improved tangent. FIRE moves it to 0.3 eV/Å or for 25 steps, and then, with its top image climbing and looser limits for the others, to 0.04 eV/Å or for 80 steps. A band that passes a resting place is split there. A top image that hasn't settled is then moved on its own, by BFGS. A hop is given up if its ends relax to other places, if over 0.12 eV/Å is left on its top image, or if an atom jumps over 2.2 Å between images. In a larger cell BFGS relaxes each form and saddle to 0.01 eV/Å or for 110 steps, with a saddle kept from moving along its band. Any band still running 120 minutes into the search is stopped, and so is any relaxation at 180 minutes.", "Fixed settings of DFT's correction of a hop: it takes up to 10 quasi-Newton steps, which start from the potential's force constants and move no atom over 0.2 Å. They end once the next is predicted to change the energy by under 0.02 eV, or 0.06 after the last that is allowed, and that change is added. A saddle whose first forces reach 0.15 eV/Å (rms) is also tested by a step off it, if any step is left. HSE06 takes its own such steps after the semilocal functional's, from that one's geometry and force constants wherever it has settled the cell.", "The remaining notes are on the crystal's structure and ground state.", "In our tests on oxides of divalent Mn or Ni, the gap in r²SCAN with a U was mostly too narrow, by up to 1.8 eV.", "r²SCAN+U can choose the wrong magnetic order, or give one to a crystal that really has none."], "caution": "Some of these results are doubtful; see the notes after them.", "values": {"barrier_eV": 0.89, "path_crosses_the_crystal": "in the ab plane", "hops_calculated_in_DFT": [{"between": "two O sites", "length_Å": 2.63, "saddle_above_the_lowest_form_eV": 0.55}, {"between": "two O sites", "length_Å": 2.68, "direction": "along ⟨1 −1 0⟩", "saddle_above_the_lowest_form_eV": 0.89}, {"between": "two O sites", "length_Å": 2.93, "saddle_above_the_lowest_form_eV": 1.41}, {"between": "two O sites", "length_Å": 2.85, "saddle_above_the_lowest_form_eV": 1.47}], "neighbours_of_the_moving_ion": {"at_the_limiting_saddle": "1 Ti at 1.85 Å and 2 Ni at 1.94 to 2.09 Å", "nearest_other_atom_there": "O at 2.45 Å", "nearest_Ti_there_had_they_not_moved": "1.77 Å", "nearest_Ti_when_it_is_on_its_lattice_site": "2 at 1.87 to 2.10 Å"}, "by_the_learned_potential_alone": {"barrier_without_size_correction_eV": 1.04, "energies_along_the_limiting_hop_without_size_correction_eV": [0.0, 0.25, 0.59, 0.86, 1.04, 0.69, 0.0], "limiting_hop_bows_by_Å": 0.4}}, "structure": {"cell": {"a": 5.042, "c": 13.798}, "sites": [["Ni", "6c", 0, 0, 0.1496], ["Ti", "6c", 0, 0, 0.356], ["O", "18f", 0.0157, 0.7015, 0.2533]], "relaxed_in": "r²SCAN+U (U = 2.4 eV on Ni and 1.4 eV on Ti)", "starting_structure": "a measured one from the Crystallography Open Database"}, "ground_state": {"method": "r²SCAN+U", "program": "dft", "energy_above_hull_meV_per_atom": 0, "magnetic_order": "antiferromagnetic"}, "notes_on_the_results": {"notes": ["The supercell has 80 atoms and repeats every 10.1 Å, with the crystal's lattice held. The vacancy is made by removing O²⁻, against a uniform background charge, so no polaron goes with it. The lattice is r²SCAN+U's, and HSE06's own could give another barrier. The potential has no notion of charge, so its own energies may be those of another charge.", "The barrier isn't corrected for the strain between the defect and its periodic copies, which is often worth 0.1 eV. The potential's correction, from a cell of 320 atoms (14.8 Å), wasn't applied, since the potential misses HSE06's energy for a form or saddle here by over 0.2 eV. By a sum over point charges, the charge's interaction with its copies makes the barrier too high by about 0.5 eV divided by the static permittivity, which wasn't calculated.", "For comparison, r²SCAN+U by the DFT code puts the limiting saddle 0.95 eV above the same form of the vacancy, in the same supercell, where HSE06 has 0.89.", "The supercell's net moment is 0.0 μB with the vacancy at rest, and 0.0 at the saddle. Each was started from one pattern of spins, and other states of the spins or orbitals, which weren't searched, could shift the barrier.", "On the vacancy as r²SCAN+U had relaxed it, HSE06 found forces of 0.27 eV/Å (rms), and took 1 step, which moved atoms by up to 0.03 Å. On the saddle as r²SCAN+U had relaxed it, HSE06 found forces of 0.27 eV/Å (rms), and took 1 step, which moved atoms by up to 0.07 Å.", "Of 11 candidate hops, the potential has a finished band for 6. With no correction for the cell's size, it has the limiting hop's top at 1.04 eV. The lowest hops that this calculation left to the potential are one of 2.94 Å in the ab plane, with its top at 1.56 eV; one of 3.13 Å along ⟨1 −1 0⟩, at 2.55 eV. Those with no finished band include one of 2.93 Å, whose roughly relaxed middle lies at 3.01 eV.", "HSE06's barrier was sought only for the easiest path. In the semilocal functional, the easiest path takes 0.95 eV, and joining hops into one network in all three directions takes 1.30 eV, by a calculation that rests partly on structures which only the potential relaxed.", "To the potential this lattice is squeezed, with a mean pressure of 4.4 GPa, which can shift its own values. PET-OMat learned the oxides and fluorides of Ni with a Hubbard U. PET-OMat takes no spins as input, and learned mostly from parallel ones.", "In the supercell the potential has 1.04 eV for the saddle that limits its own easiest path, and on the same structures, with no atom moved, a second potential, MACE-MPA-0, has 1.07 eV."]}, "run_times": {"this_property": ["PBEsol+U single point (20 atoms, 16 k-points, spin-polarised): 6 s on 4 vCPUs (AMD EPYC).", "HSE06 single point, 16 runs (spin-polarised): from 55 s (20 atoms, 16 k-points) to 16 min (79 atoms, 1 k-point, charged cell) on 16 vCPUs (AMD EPYC), summing to 3.2 h.", "r²SCAN+U single point, 11 runs (spin-polarised): from 12 s (20 atoms, 16 k-points) to 93 s (79 atoms, 1 k-point, charged cell) on 4 vCPUs (AMD EPYC), summing to 12 min.", "The learned potential PET-OMat, relaxations and nudged elastic bands for a vacancy's hops, then single points of the smaller cell in MACE-MPA-0 (79 atoms, at least 6 paths, minima and saddles relaxed again with 319 atoms): 4.3 min on 16 vCPUs (AMD EPYC).", "The learned potential PET-OMat, finite-difference Hessian to precondition DFT's steps, 5 runs (79 atoms): 39 to 60 s each on 4 vCPUs, summing to 4.1 min.", "Together these used 54 vCPU-hours."]}}